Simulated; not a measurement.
{"formula": "Na3B7O12", "space_group": "P-1", "property": "Bader charges", "method": {"name": "r²SCAN, with Bader's analysis of the density", "program": "our DFT code", "known_error": "In our tests on over 100 crystals, our DFT code's and VASP's mean charges of an element differed by 0.01 e in the median, and by about 0.3 e at most, in perchlorates, where our DFT code's match a calculation with all the electrons."}, "notes": ["A Bader charge is not an oxidation state: in a salt it's usually smaller, and in an alloy it also counts how the atoms share the space.", "Our own script averages the atoms' charges, and gives any maximum of the density on a bond between two like atoms of a non-metal or metalloid to those atoms.", "The remaining notes are on the crystal's structure and ground state.", "The gap in r²SCAN is typically 20 to 30% too narrow, by our tests."], "values": {"mean_charges_e": {"Na": 0.9, "B": 2.43, "O": -1.64}, "mean_basin_volumes_Å3": {"Na": 8.9, "B": 1.4, "O": 15.8}}, "structure": {"cell": {"a": 6.649, "b": 8.226, "c": 8.867, "alpha": 95.55, "beta": 100.54, "gamma": 99.5}, "sites": [["Na", "2i", 0.0514, 0.0811, 0.2882], ["Na", "2i", 0.2659, 0.2293, 0.9786], ["Na", "2i", 0.4322, 0.268, 0.6638], ["B", "2i", 0.0989, 0.731, 0.2463], ["B", "2i", 0.1586, 0.4504, 0.2936], ["B", "2i", 0.1881, 0.4947, 0.725], ["B", "2i", 0.2729, 0.8708, 0.0487], ["B", "2i", 0.2886, 0.8468, 0.527], ["B", "2i", 0.4021, 0.9538, 0.8086], ["B", "2i", 0.4888, 0.3052, 0.3061], ["O", "2i", 0.045, 0.5946, 0.6839], ["O", "2i", 0.0994, 0.8154, 0.1067], ["O", "2i", 0.1242, 0.3375, 0.7595], ["O", "2i", 0.1735, 0.8572, 0.3846], ["O", "2i", 0.219, 0.5979, 0.2433], ["O", "2i", 0.2396, 0.9221, 0.9052], ["O", "2i", 0.2756, 0.3315, 0.3165], ["O", "2i", 0.2837, 0.9614, 0.65], ["O", "2i", 0.3946, 0.5411, 0.7325], ["O", "2i", 0.4122, 0.7305, 0.5431], ["O", "2i", 0.4638, 0.1655, 0.1883], ["O", "2i", 0.4706, 0.8771, 0.1342]], "relaxed_in": "r²SCAN", "starting_structure": "a measured one from the Crystallography Open Database"}, "ground_state": {"method": "r²SCAN", "program": "our DFT code", "energy_above_hull_meV_per_atom": 0, "magnetic_order": "none"}, "notes_on_the_results": {"notes": ["The basins leave out 3% of the cell, where the density is under 0.001 electrons per bohr³."]}, "run_times": {"this_property": ["Our DFT code, r²SCAN single point with Bader charges (44 atoms, 96 k-points): 53 s on 16 vCPUs (AMD EPYC)."]}}